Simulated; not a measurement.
{"formula": "TbAl2", "space_group": "Fd-3m", "property": "orbital make-up of the electronic states", "method": {"name": "r²SCAN, with Löwdin's projections of the states", "program": "our DFT code", "known_error": "In our tests on 61 crystals, our DFT code and VASP agreed within 0.05 eV on a centre and 1 point on a share nine times in ten, but another choice of orbitals often changes a share by 10 to 60% of itself, and typically moves a centre by 0.1 eV, or by 0.3 for an early metal's d and 0.7 for a metal's p."}, "notes": ["Our DFT code projects the states on free atoms' orbitals, made orthogonal by Löwdin's method, and our own script averages over energy, so counts and shares are approximate.", "A shell's centre is the mean energy of the middle 80% of its filled states, over all its element's atoms, and its marks are the means around their 10% and 90% points. Its count includes its share of the bonds, so a formally empty shell has one too.", "Energies are from the Fermi level, and states are counted down to −17 eV. A shell may have gaps between its marks, so its centre is a mean and needn't be a level. Weight in a distant band can pull a mark far out, and the centre too.", "Densities of states are of both spins, and are converged to about 5%, except beside narrow peaks and in dips. Those at the Fermi level are averaged over about 0.1 eV, so beside a steep edge they take in its tail.", "The rest of the states lies in shells that aren't named, such as most elements' outer s, or in no orbital, as between the atoms. Most metals' empty p shells aren't projected on, so their neighbours' counts and shares take in part of that weight.", "The d shell of Tb is wide enough to take in part of the neighbours' states, so its weight in the filled states and at the Fermi level can be too high.", "The remaining notes are on the crystal's structure and ground state.", "Tb is calculated as trivalent, with its 4f electrons held in the core, so their moment and levels are left out. Its PAW file is pslibrary's, regenerated with an added f projector that was set by agreement with VASP."], "structure": {"origin_choice": 2, "cell": {"a": 7.854}, "sites": [["Tb", "8a", 0.125, 0.125, 0.125], ["Al", "16d", 0.5, 0.5, 0.5]], "relaxed_in": "r²SCAN", "starting_structure": "a calculated one from the Materials Project"}, "values": {"filled_shells": {"Tb 5d": {"electrons_per_atom": 2.3, "centre_eV": -1.87, "lower_mark_eV": -5.2, "upper_mark_eV": -0.2}, "Al 3p": {"electrons_per_atom": 2.2, "centre_eV": -3.04, "lower_mark_eV": -7.1, "upper_mark_eV": -0.6}}, "states_at_the_fermi_level_per_eV_per_atom": 0.73, "mean_states_per_eV_per_atom_in_ranges_from_the_fermi_level": {"−1.5 to 0 eV": 0.52, "−0.3 to 0 eV": 0.67, "0 to 0.3 eV": 0.41, "0 to 1.5 eV": 0.43}, "shares_at_the_fermi_level_percent": {"Tb 5d": 54, "Al 3p": 38, "the rest": 8}, "states_at_the_fermi_level_per_eV_per_atom_of_its_element": {"Tb 5d": 1.18, "Al 3p": 0.42}}, "ground_state": {"method": "r²SCAN", "program": "our DFT code", "energy_above_hull_meV_per_atom": 0, "magnetic_order_without_4f_moments": "none"}, "notes_on_the_results": {"notes": ["Within 1.5 eV of the Fermi level the density of states, per eV and atom and averaged over about 0.1 eV, is highest (0.82) at −0.05 eV. It stays above half of that from −0.33 to +0.13 eV. Within 1.5 eV of the Fermi level it is lowest (0.22) at +0.50 eV.", "The remaining notes are on the crystal's structure and ground state.", "An estimate puts this formula's other structure higher. It rests on a stored DFT result in VASP's r²SCAN+rVV10, shifted by a fit to the scale of our DFT code's r²SCAN. Only the shift depends on a structure that a learned potential relaxed."]}, "run_times": {"this_property": ["Our DFT code, r²SCAN single point with density of states (6 atoms, 8×8×8 k-mesh, 15×15×15 k-mesh for the density of states): 13 s on 4 vCPUs (AMD EPYC)."]}}